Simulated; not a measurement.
{"formula": "Y2TiAlN", "space_group": "P4/mmm", "property": "plasma frequency and Fermi velocity", "method": {"name": "r²SCAN", "program": "The DFT code and BoltzTraP2 26.3.1", "known_error": "In our tests on 28 metals, its plasma frequencies missed the measured ones by 13% in the median and were mostly too high, most of all in the magnets Fe and FeSn, at 1.7 and 2.6 times the measured."}, "notes": ["BoltzTraP2 interpolated the bands from 205 irreducible k-points. The sums over the Fermi surface are at 300 K, without spin–orbit coupling. The plasma frequency is Drude's, unscreened. All electrons are taken to have one mean free path λ, which isn't calculated. Correlations that make electrons heavier are left out.", "These are the figures of the magnetic order that is given, and can change much with that order.", "The remaining notes are on the crystal's structure and ground state.", "r²SCAN can give a metal moments that are too large, or that the real one lacks, and can choose the wrong order."], "values": {"plasma_frequency_eV": 2.1, "rms_fermi_velocity_1e5_m_per_s": 3.03, "resistivity_times_mean_free_path_1e-16_ohm_m2": 35.8, "lowest_plasma_frequency_eV": 1.85, "highest_plasma_frequency_eV": 2.52, "resistivity_times_mean_free_path_along_best_axis_1e-16_ohm_m2": 25.3, "resistivity_times_mean_free_path_along_worst_axis_1e-16_ohm_m2": 45.2, "spin_polarisation_of_current_percent": -21}, "structure": {"cell": {"a": 4.874, "c": 4.084}, "sites": [["Y", "2e", 0, 0.5, 0.5], ["Ti", "1a", 0, 0, 0], ["Al", "1c", 0.5, 0.5, 0], ["N", "1b", 0, 0, 0.5]], "relaxed_in": "r²SCAN", "starting_structure": "a calculated one from the Alexandria database"}, "ground_state": {"method": "r²SCAN", "program": "dft", "energy_above_hull_meV_per_atom": 69, "magnetic_order": "ferromagnetic"}, "notes_on_the_results": {"notes": ["The plasma frequency is 1.85 eV in the ab plane and 2.52 along c, with a root mean square of 2.10.", "The resistivity times λ is 45.2 × 10⁻¹⁶ Ω m² in the ab plane and 25.3 along c, with a harmonic mean of 35.8.", "The mean plasma frequency is 1.32 eV for the majority spin and 1.63 eV for the minority spin, which add in squares. In these sums the two spins have 0.17 and 0.18 states per eV and atom, with root-mean-square velocities of 2.73 and 3.29 × 10⁵ m/s. With one relaxation time, the current's spin polarisation is 21%, in favour of the minority spin."]}, "run_times": {"this_property": ["r²SCAN single point with band energies (5 atoms, 864 k-points, bands at 90 k-points, spin-polarised): 26 s on 4 vCPUs (Intel Xeon).", "r²SCAN single point with band energies, 2 runs (5 atoms, 864 k-points, spin-polarised): 11 s (bands at 320 k-points) and 15 s (bands at 205 k-points) on 16 vCPUs (AMD EPYC).", "BoltzTraP2, band interpolation and Boltzmann transport, 2 runs (5 atoms, 8 bands): 5 s (90 irreducible k-points) and 6 s (205 irreducible k-points) on 4 vCPUs (AMD EPYC).", "Together these used 9.4 vCPU-minutes."]}}